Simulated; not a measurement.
{"material": "amorphous SiO₂/largely crystalline HfO₂ with an oxide layer of 75% Zr and 25% Mg", "family": "dipole layers between amorphous silica and largely crystalline hafnia", "design": {"dopant": "Mg", "codopant": "Zr", "share": 75}, "added_cations_1e14_per_cm2": {"Mg": 1.81, "Zr": 5.44}, "method": "Learned potentials made this structure. NEP89 quenched the two films, and PET-MAD relaxed them, and then, with every mass set to 25 u, melted the middle of the stack at 5000 K, held it at 3200 K for 4.5 ps, cooled it to 1400 K in 9 ps and then to 100 K, and relaxed it. r²SCAN at 500 eV (PAW, Γ point, dipole correction) then relaxed it for up to 12 steps, towards 0.12 eV/Å. Atoms tagged 0 stayed where the potentials put them, and those tagged 2 moved as one body. The undoped stacks' and crystalline oxides' values were calculated beforehand in the DFT code, with the same PAW files. A threshold shift is the vacuum step of a blank, which is the same stack with a layer of HfO₂, less this stack's.", "check_against_measurements": "This method missed its check: for six elements, differences between mean shifts were 0.32 V off, where 0.25 was allowed and predicting no change gives 0.44. That supports a large change's direction, and not its size. The other quantities are unchecked. No measured shift was compared for Zr.", "limits": "There is no silicon channel, gate metal or fixed charge, and the layer was put at the interface by hand. The potentials have no explicit long-range electrostatics. PET-MAD's energies favour large dipoles more than r²SCAN's do, so it probably exaggerates differences between layers. The slab's free faces can set its gap. The melt's height is fixed by an assumed volume for each oxide, which the added thickness mostly repeats.", "note": "This is one small glass. Its step scatters from glass to glass by 0.6 to 1.2 V, depending on the layer, so only the mean of many is a prediction. A state's shares are as the DFT code divides it among the atoms, and another division would give other shares.", "zero_of_the_shifts": "The blank only adds HfO₂ to HfO₂, which should shift nothing, yet its vacuum step lies 0.26 ± 0.05 V from that of the stack with no layer, for an unknown cause. So the zero of these shifts is unsure by about that much, and those from the blank were mostly more negative than the measured ones. This layer's mean shift is negative from the blank and positive from the stack with no layer, so the calculation doesn't show which way it moves a threshold.", "threshold_shift_of_all_cells_V": {"mean": -0.092, "standard_error": 0.061, "cells": 128, "mean_from_the_stack_with_no_layer": 0.173}, "r2SCAN": {"vacuum_step_hafnia_less_silica_eV": -2.253, "slab_gap_eV": 3.57, "highest_filled_state_shares": {"O": 0.95, "Si": 0.05, "Hf": 0.0, "Mg": 0.0, "Zr": 0.0}, "lowest_empty_state_shares": {"O": 0.42, "Si": 0.0, "Hf": 0.55, "Mg": 0.0, "Zr": 0.03}, "threshold_shift_V": 0.977, "largest_force_left_eV_per_angstrom": 0.109, "dopants": {"Mg": {"effective_coordination_number": 4.67, "oxygen_bond_angstrom": 2.028, "share_of_its_oxygens_on_Si": 0.64, "share_of_its_oxygens_on_Hf": 0.27}, "Zr": {"effective_coordination_number": 5.22, "oxygen_bond_angstrom": 2.071, "share_of_its_oxygens_on_Si": 0.33, "share_of_its_oxygens_on_Hf": 0.67}}, "Si_O_Si_bridges": 42, "oxygens_on_one_Si": 13, "O_O_bonds": 0}, "structure_from_the_learned_potentials": {"cell_angstrom": [10.5, 10.5, 29.0], "elements": "O O O O O O Si O Si Si Si O O O O O Si Si Si O O O O O O Si Si Si O O O Si O O O O Si O O O O Si O O O O Si Si O O Si Si O O Si O O O O O Si Si Si Si O O O Si O O O Si O O Hf O O Hf Hf Hf O O O Hf O O O O Hf O O O Hf O O Hf O O O O Hf O Hf O O Hf O O O O O O Hf Hf Hf O Hf Hf O O O Hf Hf O Hf O O O Hf O Hf O O O O O O O O Hf Hf O O Hf O O O Mg O O Zr O Zr Zr O O O Zr O Mg O O Zr O Zr O", "tags": "0100011001001011101011011001110111101000011011110111000011000001101010102222111211211221221221212221112212222111221111111222111212112121212222111111111111111111111111", "positions_angstrom": [[2.609, 7.785, 8.311], [5.945, 7.503, 12.277], [5.663, 5.964, 8.528], [4.306, 8.141, 6.363], [8.296, 1.01, 6.2], [8.504, 7.196, 12.552], [1.988, 0.129, 15.387], [8.242, 5.737, 7.523], [5.286, 4.387, 8.462], [1.05, 4.372, 14.326], [10.488, 8.053, 6.477], [6.395, 3.799, 7.453], [5.726, 2.257, 11.812], [2.153, 3.563, 5.743], [5.176, 3.756, 9.918], [1.459, 9.846, 9.166], [2.528, 4.814, 11.648], [8.825, 5.439, 6.037], [1.286, 8.254, 9.088], [3.838, 4.085, 7.8], [4.35, 1.479, 9.603], [2.952, 6.401, 11.846], [0.274, 1.742, 6.033], [10.146, 3.317, 10.321], [3.202, 1.518, 11.682], [6.728, 1.001, 6.53], [0.624, 3.317, 6.277], [3.138, 0.201, 12.576], [7.518, 6.812, 9.986], [10.368, 0.712, 10.791], [6.477, 1.127, 8.158], [5.469, 0.429, 9.209], [1.387, 4.426, 12.736], [6.234, 10.472, 10.634], [8.029, 1.892, 10.721], [6.797, 8.0, 7.547], [0.968, 3.421, 9.378], [1.538, 8.068, 5.959], [9.853, 0.628, 8.227], [2.889, 5.972, 6.288], [6.051, 10.086, 6.106], [2.06, 7.803, 11.909], [1.559, 1.915, 9.233], [4.785, 4.361, 5.383], [2.086, 0.482, 13.807], [3.834, 3.883, 11.884], [4.358, 2.56, 10.878], [0.562, 0.642, 9.335], [9.567, 6.902, 5.739], [1.958, 4.47, 10.142], [6.906, 1.164, 11.595], [7.247, 6.676, 11.62], [9.976, 4.324, 5.707], [4.895, 9.647, 8.428], [7.15, 6.618, 8.34], [6.222, 2.207, 5.546], [10.46, 5.63, 14.532], [1.116, 7.688, 10.589], [7.487, 4.775, 5.274], [0.604, 3.731, 7.831], [3.409, 4.463, 6.266], [5.507, 8.925, 7.109], [6.265, 3.812, 5.832], [9.564, 2.073, 11.197], [2.848, 9.24, 11.841], [0.049, 7.833, 8.129], [5.309, 0.153, 18.279], [2.859, 7.511, 6.728], [7.156, 5.195, 12.343], [9.984, 9.557, 6.128], [7.296, 0.486, 12.995], [9.77, 0.587, 6.62], [8.865, 3.579, 21.712], [1.872, 8.83, 21.719], [7.116, 10.244, 22.197], [3.616, 1.184, 23.726], [1.411, 1.756, 18.941], [5.185, 0.607, 15.163], [2.055, 3.501, 19.631], [5.367, 2.331, 23.3], [9.087, 7.744, 15.393], [4.681, 4.748, 17.574], [3.621, 8.875, 23.677], [0.084, 0.672, 17.779], [1.355, 7.765, 13.348], [1.868, 6.108, 21.909], [7.118, 6.434, 23.722], [1.606, 6.856, 19.207], [7.117, 4.994, 22.196], [1.868, 3.58, 21.715], [1.237, 6.73, 16.74], [5.37, 3.577, 21.713], [3.617, 10.243, 22.201], [5.037, 5.065, 14.277], [8.867, 8.828, 21.716], [3.139, 6.264, 17.737], [0.119, 6.434, 23.724], [5.366, 0.856, 21.912], [7.118, 1.185, 23.722], [1.905, 4.562, 17.971], [0.11, 5.72, 18.226], [5.969, 8.945, 14.791], [8.866, 2.331, 23.297], [3.619, 3.626, 23.671], [3.488, 10.188, 15.906], [1.87, 7.579, 23.302], [1.868, 0.858, 21.911], [0.117, 1.186, 23.724], [3.619, 6.432, 23.722], [3.855, 2.436, 19.332], [6.857, 6.664, 15.341], [3.625, 4.907, 20.073], [0.117, 10.245, 22.2], [3.618, 4.994, 22.196], [8.848, 8.754, 19.563], [2.458, 4.382, 15.139], [5.302, 3.895, 19.394], [0.547, 7.647, 15.137], [7.069, 4.752, 20.072], [3.57, 10.053, 20.068], [9.156, 1.449, 16.526], [5.368, 7.58, 23.298], [1.868, 2.331, 23.3], [0.117, 8.876, 23.675], [5.365, 9.066, 19.446], [3.933, 7.771, 18.864], [6.754, 8.249, 18.113], [8.867, 0.855, 21.909], [2.004, 8.715, 19.636], [5.366, 8.828, 21.713], [7.422, 0.819, 18.092], [7.21, 10.052, 19.997], [5.368, 6.106, 21.907], [9.155, 1.601, 19.08], [7.115, 8.877, 23.672], [1.8, 9.833, 18.044], [7.118, 3.628, 23.674], [9.316, 7.01, 18.984], [0.114, 3.627, 23.671], [0.117, 4.995, 22.197], [8.868, 7.58, 23.3], [8.868, 6.107, 21.91], [0.105, 9.664, 19.997], [8.656, 3.542, 19.464], [7.96, 3.949, 14.584], [9.578, 2.218, 12.773], [8.941, 9.721, 17.784], [6.173, 9.378, 12.709], [0.77, 9.582, 15.59], [3.847, 6.958, 15.97], [9.01, 2.318, 14.67], [5.328, 2.499, 14.478], [4.268, 3.806, 15.695], [7.402, 8.567, 16.235], [4.31, 1.978, 16.636], [4.58, 10.431, 13.29], [6.806, 2.633, 18.658], [8.368, 5.89, 14.126], [9.187, 4.404, 17.81], [5.835, 3.85, 12.984], [0.246, 3.126, 14.91], [1.622, 1.31, 16.456], [3.289, 0.884, 18.039], [6.913, 0.213, 16.207], [5.074, 7.017, 14.443], [0.111, 4.49, 20.004]]}, "structure_after_r2SCAN": {"cell_angstrom": [10.5, 10.5, 29.0], "elements": "O O O O O O Si O Si Si Si O O O O O Si Si Si O O O O O O Si Si Si O O O Si O O O O Si O O O O Si O O O O Si Si O O Si Si O O Si O O O O O Si Si Si Si O O O Si O O O Si O O Hf O O Hf Hf Hf O O O Hf O O O O Hf O O O Hf O O Hf O O O O Hf O Hf O O Hf O O O O O O Hf Hf Hf O Hf Hf O O O Hf Hf O Hf O O O Hf O Hf O O O O O O O O Hf Hf O O Hf O O O Mg O O Zr O Zr Zr O O O Zr O Mg O O Zr O Zr O", "tags": "0100011001001011101011011001110111101000011011110111000011000001101010102222111211211221221221212221112212222111221111111222111212112121212222111111111111111111111111", "positions_angstrom": [[2.609, 7.785, 8.311], [5.843, 7.533, 12.114], [5.663, 5.964, 8.528], [4.306, 8.141, 6.363], [8.296, 1.01, 6.2], [8.387, 7.411, 12.488], [1.931, 0.185, 15.169], [8.242, 5.737, 7.523], [5.286, 4.387, 8.462], [1.056, 4.514, 14.165], [10.488, 8.053, 6.477], [6.395, 3.799, 7.453], [5.76, 2.282, 11.754], [2.153, 3.563, 5.743], [5.208, 3.77, 9.911], [1.49, 9.854, 9.09], [2.586, 4.856, 11.549], [8.825, 5.439, 6.037], [1.285, 8.269, 9.062], [3.838, 4.085, 7.8], [4.371, 1.49, 9.595], [3.012, 6.447, 11.729], [0.274, 1.742, 6.033], [10.235, 3.296, 10.347], [3.16, 1.632, 11.604], [6.728, 1.001, 6.53], [0.624, 3.317, 6.277], [3.113, 0.254, 12.402], [7.555, 6.892, 9.927], [10.428, 0.676, 10.759], [6.477, 1.127, 8.158], [5.471, 0.43, 9.196], [1.388, 4.489, 12.58], [6.272, 10.486, 10.606], [8.094, 1.907, 10.733], [6.797, 8.0, 7.547], [1.02, 3.412, 9.352], [1.538, 8.068, 5.959], [9.853, 0.628, 8.227], [2.889, 5.972, 6.288], [6.051, 10.086, 6.106], [2.144, 7.858, 11.798], [1.596, 1.905, 9.179], [4.785, 4.361, 5.383], [2.007, 0.485, 13.586], [3.88, 3.939, 11.855], [4.382, 2.601, 10.852], [0.594, 0.642, 9.288], [9.567, 6.902, 5.739], [2.039, 4.475, 10.05], [6.933, 1.188, 11.561], [7.209, 6.785, 11.524], [9.976, 4.324, 5.707], [4.895, 9.647, 8.428], [7.15, 6.618, 8.34], [6.222, 2.207, 5.546], [10.467, 5.779, 14.285], [1.1, 7.715, 10.567], [7.487, 4.775, 5.274], [0.604, 3.731, 7.831], [3.409, 4.463, 6.266], [5.507, 8.925, 7.109], [6.265, 3.812, 5.832], [9.642, 2.034, 11.183], [2.895, 9.303, 11.629], [0.049, 7.833, 8.129], [5.278, 0.151, 17.98], [2.859, 7.511, 6.728], [7.216, 5.296, 12.204], [9.984, 9.557, 6.128], [7.263, 0.512, 12.975], [9.77, 0.587, 6.62], [8.825, 3.589, 21.408], [1.832, 8.84, 21.415], [7.076, 10.254, 21.893], [3.576, 1.194, 23.422], [1.396, 1.753, 18.703], [5.191, 0.637, 14.964], [2.028, 3.512, 19.336], [5.327, 2.341, 22.996], [9.072, 7.788, 15.217], [4.663, 4.787, 17.31], [3.581, 8.885, 23.373], [0.068, 0.663, 17.557], [1.569, 7.875, 13.295], [1.829, 6.118, 21.605], [7.078, 6.445, 23.417], [1.584, 6.852, 18.952], [7.077, 5.004, 21.892], [1.828, 3.59, 21.411], [1.206, 6.807, 16.514], [5.33, 3.587, 21.409], [3.577, 10.253, 21.897], [5.084, 5.116, 14.124], [8.827, 8.838, 21.411], [3.105, 6.284, 17.482], [0.079, 6.444, 23.42], [5.326, 0.867, 21.608], [7.078, 1.195, 23.418], [1.863, 4.574, 17.687], [0.083, 5.735, 17.943], [5.91, 8.971, 14.596], [8.826, 2.342, 22.993], [3.579, 3.636, 23.367], [3.43, 10.239, 15.671], [1.83, 7.589, 22.997], [1.828, 0.868, 21.607], [0.077, 1.196, 23.42], [3.579, 6.443, 23.418], [3.83, 2.467, 19.054], [6.824, 6.735, 15.154], [3.593, 4.932, 19.776], [0.078, 10.255, 21.896], [3.578, 5.004, 21.891], [8.79, 8.752, 19.274], [2.475, 4.565, 14.951], [5.276, 3.919, 19.097], [0.532, 7.756, 14.952], [7.031, 4.779, 19.784], [3.529, 10.08, 19.776], [9.102, 1.5, 16.37], [5.328, 7.59, 22.993], [1.828, 2.341, 22.995], [0.077, 8.886, 23.371], [5.332, 9.088, 19.161], [3.893, 7.797, 18.601], [6.773, 8.252, 17.927], [8.828, 0.865, 21.605], [1.973, 8.721, 19.342], [5.326, 8.838, 21.408], [7.418, 0.86, 17.843], [7.17, 10.097, 19.724], [5.328, 6.116, 21.603], [9.126, 1.633, 18.86], [7.075, 8.887, 23.368], [1.78, 9.837, 17.761], [7.078, 3.638, 23.369], [9.302, 7.02, 18.712], [0.075, 3.637, 23.366], [0.077, 5.005, 21.893], [8.828, 7.59, 22.996], [8.828, 6.117, 21.606], [0.06, 9.691, 19.688], [8.622, 3.573, 19.164], [7.92, 4.036, 14.345], [9.682, 2.128, 12.763], [8.914, 9.738, 17.523], [6.155, 9.407, 12.554], [0.658, 9.703, 15.421], [3.809, 7.056, 15.763], [9.03, 2.449, 14.583], [5.405, 2.541, 14.331], [4.263, 3.83, 15.464], [7.381, 8.597, 16.016], [4.269, 2.006, 16.395], [4.551, 10.503, 13.117], [6.779, 2.676, 18.352], [8.356, 5.998, 13.972], [9.154, 4.426, 17.506], [5.986, 3.899, 12.895], [0.23, 3.329, 14.845], [1.585, 1.379, 16.231], [3.255, 0.897, 17.782], [6.918, 0.217, 15.986], [5.013, 7.066, 14.236], [0.072, 4.51, 19.712]]}, "run_times": ["melt and quench of 2 cells with the learned potential PET-MAD, 64 runs (166 atoms): 2,265 to 5,915 s each on 4 vCPUs (AMD EPYC, Intel Xeon).", "r²SCAN relaxation, 128 runs (166 atoms): 116 to 1,186 s each on 16 vCPUs (AMD EPYC, Intel Xeon).", "HSE06 single point, 4 runs (166 atoms): 663 to 795 s each on 16 vCPUs (AMD EPYC, Intel Xeon)."]}